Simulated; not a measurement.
{"formula": "MgPd14Bi", "space_group": "P4/mmm", "property": "Bader charges", "method": {"name": "r²SCAN, with Bader's analysis of the density", "program": "our DFT code", "known_error": "In our tests on over 100 crystals, our DFT code's and VASP's mean charges of an element differed by 0.01 e in the median, and by about 0.3 e at most, in perchlorates, where our DFT code's match a calculation with all the electrons."}, "notes": ["Sites are numbered by element in the order of the structure's list, and are given only where an element's atoms differ by 0.05 e or more.", "A Bader charge is not an oxidation state: in a salt it's usually smaller, and in an alloy it also counts how the atoms share the space.", "Our own script averages the atoms' charges, and gives any maximum of the density on a bond between two like atoms of a non-metal or metalloid to those atoms.", "Electrons between the atoms, as in an electride, count as an atom's unless the density has a maximum there.", "The values leave out spin–orbit coupling."], "values": {"mean_charges_e": {"Mg": 1.62, "Pd": -0.17, "Bi": 0.75}, "charges_of_unlike_sites_e": {"Pd1": -0.03, "Pd2": -0.02, "Pd3": -0.03, "Pd4": -0.34, "Pd5": -0.2}, "mean_basin_volumes_Å3": {"Mg": 5.5, "Pd": 16.1, "Bi": 17.3}}, "structure": {"cell": {"a": 5.626, "c": 7.843}, "sites": [["Mg", "1a", 0, 0, 0], ["Pd", "1b", 0, 0, 0.5], ["Pd", "1d", 0.5, 0.5, 0.5], ["Pd", "2e", 0, 0.5, 0.5], ["Pd", "2f", 0, 0.5, 0], ["Pd", "8r", 0.2472, 0.2472, 0.2532], ["Bi", "1c", 0.5, 0.5, 0]], "relaxed_in": "r²SCAN", "starting_structure": "a calculated one from the Alexandria database"}, "ground_state": {"method": "r²SCAN", "program": "our DFT code", "energy_above_hull_meV_per_atom": 21, "magnetic_order": "none"}, "run_times": {"this_property": ["Our DFT code, r²SCAN single point with Bader charges (16 atoms, 864 k-points): 36 s on 16 vCPUs (AMD EPYC)."]}}